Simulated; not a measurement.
{"formula": "AgRu(SO4)2", "space_group": "C2/m", "property": "surface energy and band edges", "of": {"face": "(1 1 0)", "termination": "S, with 2 O at 0.33 Å beneath it as cut"}, "method": {"name": "r²SCAN on a slab, with HSE06 for the band edges that are marked so", "program": "dft"}, "notes": ["The cut breaks 5.7 S–O (1.52 Å) bonds per nm², for the two new faces together.", "The slab is bare and stoichiometric. A learned potential (PET-OMat) chose its cut and starting positions, from which r²SCAN relaxed it, with its middle held.", "The remaining notes are on the crystal's structure and ground state.", "r²SCAN can choose the wrong magnetic order, or give one to a crystal that really has none."], "caution": "Some of these results are doubtful; see the notes after them.", "values": {"surface_energy_J_per_m2": null, "ionisation_energy_eV": null, "electron_affinity_eV": null}, "structure": {"cell": {"a": 8.05, "b": 5.175, "c": 7.312, "beta": 89.38}, "sites": [["Ag", "2a", 0, 0, 0], ["Ru", "2c", 0, 0, 0.5], ["S", "4i", 0.3619, 0, 0.2859], ["O", "4i", 0.252, 0, 0.4476], ["O", "4i", 0.2829, 0, 0.1099], ["O", "8j", 0.0248, 0.2666, 0.7026]], "relaxed_in": "r²SCAN", "starting_structure": "a calculated one, made by putting other elements into a structure from the Materials Project or the Crystallography Open Database and relaxing it with the learned potential PET-OMat", "slab": {"atoms": 72, "thickness_A": 26.1, "surface_cell": {"a": 4.78, "b": 7.31, "gamma": 89.5}}}, "ground_state": {"method": "r²SCAN", "program": "dft", "energy_above_hull_meV_per_atom": 0, "magnetic_order": "antiferromagnetic"}, "notes_on_the_results": {"notes": ["The slab, or the cell that it's set against, may not have kept the crystal's state of spins and orbitals, since the slab has under a quarter of that cell's gap. So its figures are unreliable, and none is given as a value.", "The remaining notes are on the crystal's structure and ground state.", "Without a U, the gap in r²SCAN of a compound with moments on an open d shell can be several times too narrow.", "The ground state leaves out spin–orbit coupling, which is strong on Ru, and can change or remove the moments, and with them the order and any gap."], "on_the_method": {"known_error": "None applies, since it gives no value."}}, "run_times": {"this_property": ["The learned potential PET-OMat, first guess at the structure, which DFT may not use (24 atoms): 13 s on 4 vCPUs (AMD EPYC).", "The learned potential PET-OMat, screening and relaxations of candidate slabs, 4 runs: from 1.9 min (at most 96 atoms, 1 face) to 14 min (at most 96 atoms, 11 faces) on 16 vCPUs, summing to 24 min.", "r²SCAN relaxation in a fixed cell (96 atoms, 9 k-points, spin-polarised, cell with vacuum, 15 steps): 5.9 min on 16 vCPUs (AMD EPYC).", "r²SCAN single point, 2 runs (spin-polarised): 12 s (24 atoms, 117 k-points) and 76 s (96 atoms, 9 k-points, cell with vacuum) on 16 vCPUs (AMD EPYC).", "r²SCAN single point (48 atoms, 45 k-points, spin-polarised): 67 s on 4 vCPUs (AMD EPYC 9R45).", "r²SCAN relaxation in a fixed cell, 6 runs (spin-polarised, cell with vacuum): from 3.2 min (96 atoms, 6 k-points, 8 steps) to 7.2 min (72 atoms, 40 k-points, 7 steps) on 16 vCPUs (AMD EPYC), summing to 33 min.", "r²SCAN single point, 9 runs (spin-polarised): from 67 s (96 atoms, 4 k-points, cell with vacuum) to 9.2 min (72 atoms, 96 k-points, cell with vacuum) on 16 vCPUs (AMD EPYC), summing to 33 min.", "r²SCAN single point with band energies, 4 runs (spin-polarised): from 8 s (24 atoms, 30 k-points, bands at 1 k-point) to 7.2 min (144 atoms, 9 k-points, bands at 14 k-points, cell with vacuum) on 16 vCPUs (AMD EPYC), summing to 11 min.", "HSE06 single point with band energies (24 atoms, 30 k-points, bands at 2 k-points, spin-polarised): 62 s on 16 vCPUs (AMD EPYC).", "HSE06 single point, 3 runs (spin-polarised, cell with vacuum): from 6.7 min to 18 min (both of those: 96 atoms, 4 k-points) on 16 vCPUs (AMD EPYC), summing to 35 min.", "Together these used 39 vCPU-hours.", "These runs were for 3 cuts of its faces together."]}}